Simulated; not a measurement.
{"formula": "Y4MgS5", "space_group": "I4/m", "property": "Bader charges", "method": {"name": "r²SCAN, with Bader's analysis of the density", "program": "our DFT code", "known_error": "In our tests on over 100 crystals, our DFT code's and VASP's mean charges of an element differed by 0.01 e in the median, and by about 0.3 e at most, in perchlorates, where our DFT code's match a calculation with all the electrons."}, "notes": ["Sites are numbered by element in the order of the structure's list, and are given only where an element's atoms differ by 0.05 e or more.", "A Bader charge is not an oxidation state: in a salt it's usually smaller, and in an alloy it also counts how the atoms share the space.", "Our own script averages the atoms' charges, and gives any maximum of the density on a bond between two like atoms of a non-metal or metalloid to those atoms.", "Electrons between the atoms, as in an electride, count as an atom's unless the density has a maximum there."], "values": {"mean_charges_e": {"Y": 1.72, "Mg": 1.71, "S": -1.72}, "charges_of_unlike_sites_e": {"S1": -1.68, "S2": -1.73}, "mean_basin_volumes_Å3": {"Y": 15.3, "Mg": 5.8, "S": 27.6}}, "structure": {"cell": {"a": 8.65, "c": 5.488}, "sites": [["Y", "8h", 0.1973, 0.4021, 0], ["Mg", "2a", 0, 0, 0], ["S", "2b", 0, 0, 0.5], ["S", "8h", 0.0956, 0.7153, 0]], "relaxed_in": "r²SCAN", "starting_structure": "a calculated one from the Alexandria database"}, "ground_state": {"method": "r²SCAN", "program": "our DFT code", "energy_above_hull_meV_per_atom": 55, "magnetic_order": "none"}, "run_times": {"this_property": ["Our DFT code, r²SCAN single point with Bader charges (10 atoms, 500 k-points): 13 s on 4 vCPUs (AMD EPYC)."]}}